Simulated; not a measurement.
{"formula": "CeGeO", "space_group": "I4/mmm", "property": "band gap", "method": {"name": "HSE06, without phonons or spin–orbit coupling", "program": "dft", "known_error": "In our tests HSE06 left no gap in two magnets that are measured to have one of about 1 eV or more."}, "notes": ["The calculation keeps the crystal's symmetry, so it could miss a gap that needs orbitals or charges to order, or atoms to pair.", "The remaining notes are on the crystal's structure and ground state.", "r²SCAN leaves the 4f electron of trivalent Ce at the Fermi level, which can make an insulator a metal. A partly filled 4f shell has several states in r²SCAN, and a calculation can end in one that is up to 0.1 eV per atom above the lowest.", "Without a U, r²SCAN can turn an insulating oxide or halide with moments into a metal."], "caution": "The crystal's structure or ground state is in some doubt; see the notes after the results.", "structure": {"cell": {"a": 3.991, "c": 14.722}, "sites": [["Ce", "4e", 0, 0, 0.1664], ["Ge", "4c", 0, 0.5, 0], ["O", "4d", 0, 0.5, 0.25]], "relaxed_in": "r²SCAN", "starting_structure": "a calculated one from the Alexandria database"}, "values": {"band_gap_eV": 0.0, "sizes_of_the_largest_moments_within_atomic_spheres_μB": {"Ce": 0.78}}, "ground_state": {"method": "r²SCAN", "program": "dft", "energy_above_hull_meV_per_atom": 73, "band_gap_eV": 0.0, "magnetic_order": "antiferromagnetic"}, "notes_on_the_results": {"notes": ["The remaining notes are on the crystal's structure and ground state.", "The crystal lies 73 meV per atom above another structure of this formula, one built by analogy with a form of CeGeN, in space group Cmcm.", "Only some starts reach its moments, and DFT often gives such a metal moments that the real one lacks, so this one's may not be real."]}, "run_times": {"this_property": ["HSE06 single point with band energies, 2 runs (12 atoms, 75 k-points, bands at 14 k-points, spin-polarised): 11 to 12 min each on 16 vCPUs.", "PBEsol+U single point, 2 runs (12 atoms, 15 k-points, spin-polarised): 16 to 22 s each on 4 vCPUs (Intel Xeon 6975P-C).", "PBEsol+U search for the lowest filling of the orbitals (12 atoms, 15 k-points, spin-polarised, light settings): 64 s on 4 vCPUs (Intel Xeon).", "Together these used 6.5 vCPU-hours."]}}